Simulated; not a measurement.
{"formula": "La3Ni6Sb5", "space_group": "Pmmn", "property": "relaxed structure and formation energy", "method": {"name": "r²SCAN", "program": "dft", "known_error": "On compounds other than oxides and halides in our tests, it missed measured formation enthalpies by 0.06 eV per atom and volumes by 1.6% on average. Its competing phases and elements may have used any of our builds. Put on one zero, their energies agreed within 0.13 meV per atom in nine of ten, but about one magnetic run in fifty ended in another state."}, "notes": ["A learned potential took the relaxation's first steps, and DFT finished it. No distortion of lower symmetry was looked for, except any that an order of spins or orbitals brings, so the crystal may be unstable against one.", "The values with spin–orbit coupling rest on a further run, with no atom moved. All the others leave it out.", "The hull is built from a list of measured and predicted phases of these elements, in the same method. Most of those were relaxed by a learned potential and then loosely by DFT, which in a few left the potential's cell as it was.", "In our tests the cohesive energies of 22 transition metals missed by 0.4 eV per atom on average, and a compound carries its elements' errors in proportion.", "The states at the Fermi level are averaged over about 0.1 eV.", "A label such as La1 counts that element's sites, in the structure's order.", "The formation energy is relative to double hcp La, ferromagnetic fcc Ni and rhombohedral Sb.", "Our list of phases has no other structure of this formula, so none was compared."], "structure": {"origin_choice": 2, "cell": {"a": 4.322, "b": 12.91, "c": 10.177}, "sites": [["La", "2a", 0.25, 0.25, 0.2408], ["La", "4e", 0.25, 0.5833, 0.2521], ["Ni", "2b", 0.25, 0.75, -0.0038], ["Ni", "2b", 0.25, 0.75, 0.5115], ["Ni", "4e", 0.25, 0.0792, 0.0041], ["Ni", "4e", 0.25, 0.5738, 0.6143], ["Sb", "2a", 0.25, 0.25, 0.8761], ["Sb", "4e", 0.25, 0.1136, 0.5078], ["Sb", "4e", 0.25, 0.582, 0.8654]], "relaxed_in": "r²SCAN", "before_relaxation": {"source": "a calculated one from the Alexandria database", "space_group": "Pmmn", "origin_choice": 2, "cell": {"a": 4.354, "b": 12.99, "c": 10.12}, "sites": [["La", "2a", 0.25, 0.25, 0.24], ["La", "4e", 0.25, 0.5811, 0.2509], ["Ni", "2b", 0.25, 0.75, 0.0014], ["Ni", "2b", 0.25, 0.75, 0.5087], ["Ni", "4e", 0.25, 0.0829, 0.0013], ["Ni", "4e", 0.25, 0.5736, 0.6131], ["Sb", "2a", 0.25, 0.25, 0.8656], ["Sb", "4e", 0.25, 0.1148, 0.5105], ["Sb", "4e", 0.25, 0.5825, 0.8662]]}}, "values": {"formation_energy_eV_per_atom": -0.713, "energy_above_hull_meV_per_atom": 36, "cohesive_energy_eV_per_atom": 4.46, "band_gap_eV": 0.0, "states_at_fermi_level_per_eV_per_atom": 0.64, "unenhanced_sommerfeld_coefficient_mJ_per_K2_per_mol_of_atoms": 1.51, "density_g_per_cm3": 8.06, "volume_Å3_per_atom": 20.28, "magnetic_order": "none", "formation_energy_with_spin_orbit_eV_per_atom": -0.712, "band_gap_with_spin_orbit_eV": 0.0, "states_at_fermi_level_with_spin_orbit_per_eV_per_atom": 0.64, "dimensions_of_bonding": 3, "is_polar": false, "nearest_neighbours_Å": {"Ni–Ni": 2.5, "Ni–Sb": 2.52, "La–Ni": 3.24}, "neighbours": {"La1": "10 Ni at 3.24 to 3.47 Å and 6 Sb (2 at 3.24 and 4 at 3.25 Å) [1 more Sb at 3.71 Å]", "La2": "7 Ni at 3.26 to 3.41 Å and 7 Sb at 3.26 to 3.64 Å [1 more Sb at 3.94 Å]", "Ni1 and Ni3": "4 Sb at 2.52 to 2.56 Å, 4 Ni at 2.98 to 3.09 Å and 4 La at 3.24 to 3.39 Å", "Ni2": "2 Ni at 2.50 Å (131° apart), 4 Sb at 2.79 Å and 4 La (2 at 3.32 and 2 at 3.41 Å)", "Ni4": "1 Ni at 2.50 Å, 4 Sb (2 at 2.55, 1 at 2.56 and 1 at 2.65 Å) and 4 La (2 at 3.26 and 2 at 3.47 Å)", "Sb1": "4 Ni (2 at 2.52 and 2 at 2.56 Å) and 4 La at 3.32 Å [1 more La at 3.71 Å]", "Sb2": "5 Ni (2 at 2.55, 1 at 2.65 and 2 at 2.79 Å), 4 La (1 at 3.24, 2 at 3.28 and 1 at 3.64 Å) and 3 Sb (1 at 3.52 and 2 at 3.65 Å)", "Sb3": "5 Ni (1 at 2.52, 3 at 2.54 and 1 at 2.56 Å) and 4 La (2 at 3.25 and 2 at 3.26 Å)"}, "lowest_mixture_of_other_formulas": [{"formula": "LaNi2Sb2", "space_group": "P4/nmm", "share_of_atoms": 0.714, "formation_energy_eV_per_atom": -0.742, "structure_is_by_analogy": true}, {"formula": "LaSb", "space_group": "Fm-3m", "share_of_atoms": 0.143, "formation_energy_eV_per_atom": -1.534, "structure_is_from": "the Materials Project"}, {"formula": "Ni", "share_of_atoms": 0.143}], "energy_above_that_mixture_meV_per_atom": 36}, "notes_on_the_results": {"notes": ["No lower state came from starting with parallel or opposed spins."]}, "run_times": {"relaxation_and_ground_state": ["The learned potential PET-OMat, first guess at the structure, which DFT may not use (28 atoms): 8 s on 4 vCPUs (AMD EPYC).", "r²SCAN single point (28 atoms, 20 k-points, spin-polarised): 70 s on 4 vCPUs (Intel Xeon).", "r²SCAN single point, 11 runs: from 17 s (28 atoms, 72 k-points, spin-polarised, light settings) to 2.2 min (56 atoms, 32 k-points, spin-polarised, light settings) on 16 vCPUs, summing to 11 min.", "r²SCAN relaxation (28 atoms, 72 k-points, 6 steps): 49 s on 16 vCPUs (Intel Xeon).", "r²SCAN single point with band energies (28 atoms, 84 k-points, bands at 102 k-points): 27 s on 16 vCPUs (AMD EPYC).", "r²SCAN single point with density of states (28 atoms, 63 k-points, 504-point k-mesh for the density of states): 98 s on 16 vCPUs (Intel Xeon).", "r²SCAN+SOC single point with density of states (28 atoms, 63 k-points, 504-point k-mesh for the density of states): 4.8 min on 16 vCPUs (Intel Xeon).", "Together these used 5.1 vCPU-hours."]}}